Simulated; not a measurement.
{"formula": "AgCu2PSe4", "space_group": "I-42m", "property": "point defect", "of": {"defect": "F on Se's site"}, "method": {"name": "HSE06 supercell at one k-point, with the atoms held where r²SCAN left them after a search in PBEsol, and corrected for its size", "program": "VASP 6.6.1, with our DFT code for the band gap and the permittivities, our DFT code for the step to the valence-band top, and pydefect 0.10.1 for the correction", "known_error": "Twenty donors' levels were 0.13 eV from measured ones on average, but the eight deeper than 0.1 eV were 0.3 off and the worst 1.2. Any check of this hybrid's levels against measurement, here or in the notes, used r²SCAN's step from the supercell's highest filled level to the valence-band top. None was repeated with the hybrid's own step, which is used here. That step is calculated in our DFT code, and is taken to be the same in VASP."}, "notes": ["Charges from +1 to −1 were calculated, in a supercell of 48 atoms whose images lie 10.5 Å apart. There, at one mean-value k-point, away from Γ, VASP relaxed eight defect structures with PBEsol, and then, with r²SCAN, the best at each charge that the defect held. A relaxation stops, often at its first step in the second functional, once it is predicted to gain under 4 meV more in the first or 8 meV in the second, and that gain is counted. One that runs out of steps may have up to 50 meV left. The size correction (after Kumagai and Oba) uses a static permittivity of 12.1 to 12.3 by axis, from our DFT code's perturbation theory with r²SCAN. That functional gives this crystal a direct gap of only 0.53 eV, so the permittivity is a rough one, from a coarse k-mesh that avoids the points of high symmetry.", "Only the nearest neighbours are listed, so longer bonds may be left out.", "The remaining notes are on the crystal's structure and ground state.", "r²SCAN puts Cu's and Ag's filled d levels too high, so such a compound's gap is typically 0.6 to 1.1 eV too narrow, and can close."], "caution": "Some of these results are doubtful; see the notes after them.", "structure": {"cell": {"a": 5.788, "c": 10.389}, "sites": [["Ag", "2a", 0, 0, 0], ["Cu", "4d", 0, 0.5, 0.25], ["P", "2b", 0, 0, 0.5], ["Se", "8i", 0.2214, 0.2214, 0.3693]], "relaxed_in": "r²SCAN", "starting_structure": "a calculated one from the Alexandria database"}, "values": {"host_band_gap_eV": 1.25, "stable_charges": [0, -1], "transition_levels": [{"charges": "0/-1", "above_valence_band_eV": null, "below_conduction_band_eV": null}]}, "ground_state": {"method": "r²SCAN", "program": "our DFT code", "energy_above_hull_meV_per_atom": 0, "magnetic_order": "none"}, "notes_on_the_results": {"notes": ["VASP then ran HSE06 on three of the defect's structures and on the perfect cell, with the atoms held. Those are the states that were stable in r²SCAN or might become so, and the hybrid hasn't tested any other charge. The valence-band top is the perfect cell's highest level, moved by HSE06's own step from its k-point to the true top, and the gap of 1.3 eV is HSE06's by our DFT code. The step from the perfect cell's highest filled level to the valence-band top is 0.33 eV, by two HSE06 runs in our DFT code on r²SCAN's structures: the perfect supercell at its one k-point, and the crystal's own cell on a k-mesh. Having only one k-point shifts that level, usually downwards through the exact exchange, and counting the step from it cancels that error.", "A carrier is widely spread in the hybrid. In so small a cell its exchange with itself and the size correction then make its level too deep, so that isn't settled. In our tests such acceptors came out 0.15 to 0.35 eV deeper than measured.", "As the Fermi level rises through the gap, the defect's charge goes from 0 to −1. (0/−1) isn't settled, and came out 0.27 eV above the valence-band top and 0.98 eV below the conduction-band bottom. No positive state was found to be stable in the gap (though the crossing (+1/0) lies only 0.06 eV inside the valence band).", "Counting from the valence-band top, the study from r²SCAN's energies, in the same gap, has (0/−1) shallow, about 0.041 eV from the valence-band top by a hydrogen-like model. Not all of that study's levels are settled.", "At a charge of 0, with one unpaired electron and 57% of the atoms' spin on four Se, one P and two Cu, it has 2 Cu at 2.04 to 2.09 Å and 1 Ag at 2.44 Å, where Se had 1 P at 2.26 Å, 2 Cu at 2.40 Å and 1 Ag at 2.65 Å (of which 1 P is now 2.93 Å away), and lies 0.7 Å off the site. At a charge of −1, it has 2 Cu at 2.08 Å and 1 Ag at 2.37 Å, where Se had 1 P at 2.26 Å, 2 Cu at 2.40 Å and 1 Ag at 2.65 Å (of which 1 P is now 2.90 Å away), and lies 0.8 Å off the site.", "At a charge of 0 a carrier has a wide orbital, which in so small a cell gains up to 0.13 eV too much by exchange with itself, so it may be bound that much less."]}, "run_times": {"this_property": ["Our DFT code, r²SCAN single point (8 atoms, 75 k-points): 7 s on 4 vCPUs (AMD EPYC).", "Our DFT code, HSE06 single point with band energies (8 atoms, 5×5×5 k-mesh, bands at 4 k-points): 80 s on 16 vCPUs (AMD EPYC).", "Our DFT code, r²SCAN single point with band energies (8 atoms, 5×5×5 k-mesh, bands at 4 k-points): 10 s on 4 vCPUs (AMD EPYC).", "Our DFT code, r²SCAN DFPT permittivity and Born charges with their ground state (8 atoms, 75 k-points): 11 min on 4 vCPUs (AMD EPYC).", "Our DFT code, r²SCAN DFPT Γ-point phonons with their ground state (8 atoms, 75 k-points): 11 min on 16 vCPUs (AMD EPYC).", "pydefect, finite-size charge corrections, 10 runs: 2 to 3 s each on 4 vCPUs, summing to 24 s.", "Our DFT code, HSE06 single point of the perfect supercell for the step to the valence-band top (48 atoms, 1 k-point): 25 s on 16 vCPUs (Intel Xeon).", "Our DFT code, HSE06 single point with band edges for the step to the valence-band top (8 atoms, 125 k-points): 30 s on 16 vCPUs (Intel Xeon).", "Its runs, timed or not, include those on the perfect crystal, and the semilocal search for the defect's structures."]}}